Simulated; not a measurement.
{"formula": "FeScIrO6", "space_group": "P-31c", "property": "band gap", "method": {"name": "HSE06, without phonons or spin–orbit coupling", "program": "dft", "known_error": "In our tests on 44 magnetic insulators of 3d metals, HSE06 missed the measured gap, mostly an edge of absorption, by 0.7 eV on average, and was usually too wide."}, "notes": ["The least direct gap is taken within one spin.", "HSE06's band edges were sought on its k-mesh, at points where the ground state's bands lie at or near their edges, and where its own levels pointed to a narrower gap. So a place that symmetry doesn't fix is usually taken from those bands, and is only rough.", "HSE06 with spin–orbit coupling isn't set up here for magnets.", "Spin–orbit coupling, which is left out, may change this gap.", "An atomic sphere holds only a third to three quarters of a 4d or 5d ion's spin.", "Coordinates of k are in the reciprocal axes of the conventional cell.", "The remaining notes are on the crystal's structure and ground state.", "The magnetic orders were compared without spin–orbit coupling, which is strong on Ir, and can change which is lowest.", "r²SCAN+U can choose the wrong magnetic order, or give one to a crystal that really has none."], "caution": "Some of these results are doubtful; see the notes after them.", "structure": {"cell": {"a": 5.09, "c": 8.705}, "sites": [["Fe", "2b", 0, 0, 0], ["Sc", "2c", "1/3", "2/3", 0.25], ["Ir", "2d", "2/3", "1/3", 0.25], ["O", "12i", 0.0224, 0.3476, 0.6263]], "relaxed_in": "r²SCAN+U (U = 2.5 eV on Fe)", "starting_structure": "a calculated one from the Alexandria database"}, "values": {"band_gap_eV": 1.17, "gap_type": "between opposite spins", "valence_top_at": "near k = (0.44, −0.22, 0.39)", "conduction_bottom_at": "M", "least_direct_gap_eV": 1.52, "least_direct_gap_at": "M", "band_gap_with_spin_orbit_eV": null, "sizes_of_the_largest_moments_within_atomic_spheres_μB": {"Fe": 4.05, "Ir": 1.13, "O": 0.11}}, "ground_state": {"method": "r²SCAN+U", "program": "dft", "energy_above_hull_meV_per_atom": 99, "band_gap_eV": 0.11, "band_gap_with_spin_orbit_eV": 0.09, "magnetic_order": "ferrimagnetic"}, "notes_on_the_results": {"notes": ["The valence top is in the minority spin, and the conduction bottom in the other.", "HSE06 can hold up moments and open a false gap in a compound of a 4d or 5d metal that is really a metal, as many ruthenates and molybdates are."]}, "run_times": {"this_property": ["HSE06 single point with band energies, 2 runs (18 atoms, 48 k-points, spin-polarised): 50 s (bands at 3 k-points) and 51 s (bands at 6 k-points) on 16 vCPUs (AMD EPYC)."]}}